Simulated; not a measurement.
{"formula": "Sc3NbN4", "space_group": "Cmmm", "property": "optical response and colour of a metal", "method": {"name": "r²SCAN", "program": "dft", "known_error": "In our tests on 21 metals, its reflectance near 633 nm missed the measured one by 4 percentage points in the median, but by 19 to 28 in copper, TiN and AuAl₂, and in an earlier test by 38 in VN."}, "notes": ["The spectrum is that of independent particles, without local fields or spin–orbit coupling. The free electrons' damping isn't calculated, but taken as 0.1 eV. The transitions between bands are smeared by 0.1 eV, and their lifetimes, which would smooth peaks and dips, are left out.", "A reflectance is a flat surface's at normal incidence, and the colour is that of its mirror reflection in daylight. They and ε are means over polarisations. The film is free-standing and has that mean ε, and the sunlight is AM1.5G. The sphere is far smaller than the wavelength, and a value for a range is a mean over photon energy. The dip is the lowest clear local minimum from 390 to 750 nm, and its place is only rough.", "The lowest plasmon is taken as the first energy at which ε₁ rises through zero with an ε₂ under 2, or under 5 if that zero is sharp. The strongest peak of energy loss can lie far higher."], "values": {"unscreened_plasma_energy_of_free_electrons_eV": 5.28, "least_unscreened_plasma_energy_over_polarisations_eV": 4.74, "polarisation_of_plasmon_and_onset": "along c", "lowest_plasmon_eV": 2.18, "interband_onset_eV": null, "width_of_clear_window_above_plasmon_eV": 0.16, "reflectance_percent": {"450 nm": 18, "550 nm": 14, "633 nm": 53, "650 nm": 58}, "permittivity_at_633_nm": {"ε1": -2.7, "ε2": 3.3}, "dip_in_reflectance": {"wavelength_nm": 530, "reflectance_percent": 12}, "interband_ε2": {"0.5 eV": 9.8, "0.75 eV": 2.0, "1 eV": 1.3, "1.25 eV": 3.9, "1.5 eV": 11, "2 eV": 2.7, "3 eV": 3.7, "5 eV": 5.7}, "plasmonic_quality_−ε1/ε2_at_633_nm": 0.82, "colour_CIELAB": {"L*": 55, "a*": 36, "b*": 11, "C*": 37}, "sunlight_absorbed_by_an_opaque_piece_percent": 46, "daylight_through_a_10_nm_film_percent": 76, "width_of_hyperbolic_range_eV": 0.0, "absorption_of_a_small_sphere_in_water_um2_per_um3": {"400 to 700 nm": 27, "700 to 1350 nm": 11}, "mean_interband_ε2_from_800_to_2500_nm": 4.4}, "structure": {"cell": {"a": 6.331, "b": 8.904, "c": 3.139}, "sites": [["Sc", "2a", 0, 0, 0], ["Sc", "4f", 0.25, 0.25, 0.5], ["Nb", "2b", 0.5, 0, 0], ["N", "4h", 0.2539, 0, 0.5], ["N", "4i", 0, 0.2543, 0]], "relaxed_in": "r²SCAN", "starting_structure": "a calculated one from the Alexandria database"}, "ground_state": {"method": "r²SCAN", "program": "dft", "energy_above_hull_meV_per_atom": 47, "magnetic_order": "none"}, "notes_on_the_results": {"notes": ["The free electrons' plasma energy is 5.28 eV (4.7 along a, 5.4 along b and 5.7 along c). The plasmon is given for light polarised along c, where the crystal conducts best. With the transitions between bands, the lowest plasmon lies at 2.18 eV, where that polarisation's ε₁ rises through zero and ε₂, with the free electrons' part, is 1.1. By axis, the lowest plasmons are: 1.17 eV along a, 2.15 eV along b and 2.18 eV along c.", "Up to 8 eV, the mean ε₂ of the transitions between bands has a local peak of 11 at 1.5 eV. For light polarised along c, the ε₂ of the transitions between bands is already over 1 at 0.3 eV, the lowest energy that is looked at, so no onset is given. But it falls under 1 higher up. Counting only energies below 5 eV, it stays there longest from 1.71 eV, and that stretch ends at 2.34 eV. It stays under 1 from the plasmon up to 2.34 eV, which is a clear window of 0.16 eV.", "At 633 nm, by axis, ε is −3.3 + 5.0i along a, −2.3 + 3.5i along b and −2.4 + 1.3i along c. Depending on the polarisation, it reflects 50% along a, 45% along b and 65% along c, a contrast of 20 points.", "Between 0.5 and 5 eV, a small sphere of it in water absorbs with its most prominent peak at 1.89 eV, where its cross-section for each volume is 77 μm² per μm³ and ε is −3.3 + 1.3i for the polarisation that absorbs most. The sphere's plasmon needs ε₁ near −3.5 and a small ε₂.", "From 1.18 eV to 1.48 eV, ε₁ is negative for one polarisation and positive for another, and that is the widest of several such stretches. But to count as hyperbolic it has to be larger in size than ε₂ in both, and no such range is 0.05 eV wide. Within that stretch it comes nearest at 1.28 eV, where ε is 6.6 + 6.7i along a, −8.2 + 6.8i along b and −17 + 3.3i along c."]}, "run_times": {"this_property": ["r²SCAN single point with independent-particle optics (8 atoms, 704 k-points, 176-point k-mesh for the optics, 84 bands, k·p interpolation between the k-points): 54 s on 4 vCPUs (AMD EPYC)."]}}